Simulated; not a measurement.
{"formula": "Cs3PaSe8", "space_group": "I-42m", "property": "electric field gradients and quadrupole couplings", "method": {"name": "r²SCAN+rVV10", "program": "dft", "known_error": "In our tests on 74 crystals, 83 quadrupole couplings of various elements lay typically 10% from the measured ones, and within 25% four times in five, though small ones can be far off."}, "notes": ["The gradients are for atoms at rest. Vzz is the tensor's principal value of largest size. A coupling is the size of eQVzz/h, for the isotope's tabulated quadrupole moment Q (Stone, IAEA, INDC(NDS)-0833, 2021). A site's number counts its element's sites in the structure's order. The gradients are calculated with harder PAW data than usual, which can change the gradients at elements other than Pa by about a tenth.", "Spin–orbit coupling is left out, which can move the gradients at and beside Pa. In our tests it moved some heavy elements' by next to nothing, and Bi's in Bi₂Se₃ by over half.", "The remaining notes are on the crystal's structure and ground state.", "Few compounds of Pa have been made, so a missing competing phase is likelier than usual.", "The gap in r²SCAN+rVV10 is typically 20 to 30% too narrow, by our tests.", "With spin–orbit coupling a gap in r²SCAN+rVV10 is usually too narrow, so it needn't be nearer the real one than the gap without."], "structure": {"cell": {"a": 9.179, "c": 10.12}, "sites": [["Cs", "2a", 0, 0, 0], ["Cs", "4d", 0, 0.5, 0.25], ["Pa", "2b", 0, 0, 0.5], ["Se", "8i", 0.1391, 0.1391, 0.2864], ["Se", "8i", 0.2211, 0.2211, 0.4958]], "relaxed_in": "r²SCAN+rVV10", "starting_structure": "a calculated one from the Alexandria database"}, "values": {"sites": {"Cs1": {"Vzz_1e21_V_per_m2": 5.77, "asymmetry": 0.0, "isotope": "133Cs", "quadrupole_coupling_size_MHz": 0.479, "highest_NQR_line_MHz": 0.103}, "Cs2": {"Vzz_1e21_V_per_m2": 7.51, "asymmetry": 0.0, "isotope": "133Cs", "quadrupole_coupling_size_MHz": 0.623, "highest_NQR_line_MHz": 0.134}, "Pa": {"Vzz_1e21_V_per_m2": -20.6, "asymmetry": 0.0, "Vzz_axis": "along c"}, "Se1": {"Vzz_1e21_V_per_m2": 51.6, "asymmetry": 0.25}, "Se2": {"Vzz_1e21_V_per_m2": 59.1, "asymmetry": 0.18}}}, "ground_state": {"method": "r²SCAN+rVV10", "program": "dft", "energy_above_hull_meV_per_atom": 0, "magnetic_order": "none"}, "run_times": {"this_property": ["r²SCAN+rVV10 single point with electric field gradients (12 atoms, 5×5×5 k-mesh, 800 eV cutoff): 32 s on 16 vCPUs (AMD EPYC)."]}}